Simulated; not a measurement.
{"formula": "Y8RuZn2", "space_group": "C2/m", "property": "Bader charges", "method": {"name": "r²SCAN, with Bader's analysis of the density", "program": "our DFT code", "known_error": "In our tests on over 100 crystals, our DFT code's and VASP's mean charges of an element differed by 0.01 e in the median, and by about 0.3 e at most, in perchlorates, where our DFT code's match a calculation with all the electrons."}, "notes": ["Sites are numbered by element in the order of the structure's list, and are given only where an element's atoms differ by 0.05 e or more.", "A Bader charge is not an oxidation state: in a salt it's usually smaller, and in an alloy it also counts how the atoms share the space.", "Our own script averages the atoms' charges, and gives any maximum of the density on a bond between two like atoms of a non-metal or metalloid to those atoms.", "Electrons between the atoms, as in an electride, count as an atom's unless the density has a maximum there."], "caution": "The crystal's structure or ground state is in some doubt; see the notes after the results.", "values": {"mean_charges_e": {"Y": 1.09, "Ru": -3.66, "Zn": -2.53}, "charges_of_unlike_sites_e": {"Y1": 0.87, "Y2": 1.24, "Y3": 1.1, "Y4": 1.14}, "mean_basin_volumes_Å3": {"Y": 21.5, "Ru": 44.6, "Zn": 37.8}}, "structure": {"cell": {"a": 17.595, "b": 5.182, "c": 6.756, "beta": 108.31}, "sites": [["Y", "4i", 0.0889, 0, 0.4334], ["Y", "4i", 0.1613, 0, 0.9688], ["Y", "4i", 0.3024, 0, 0.685], ["Y", "4i", 0.4725, 0, 0.2072], ["Ru", "2a", 0, 0, 0], ["Zn", "4i", 0.3168, 0, 0.2796]], "relaxed_in": "r²SCAN", "starting_structure": "a calculated one from the Alexandria database"}, "ground_state": {"method": "r²SCAN", "program": "our DFT code", "energy_above_hull_meV_per_atom": 38, "magnetic_order": "ferromagnetic", "kind_of_order_is_decided_in_this_method": false}, "notes_on_the_results": {"notes": ["The remaining notes are on the crystal's structure and ground state.", "The magnetic order is undecided, since a rougher run with opposed spins, which are slight within the atomic spheres, ended near or below parallel spins and wasn't followed up. DFT often gives a metal weak moments that the real one lacks, so this one's may not be real."]}, "run_times": {"this_property": ["Our DFT code, r²SCAN single point with Bader charges (11 atoms, 320 k-points, spin-polarised): 66 s on 16 vCPUs (AMD EPYC)."]}}